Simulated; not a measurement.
{"formula": "Li7NpO6", "space_group": "R3", "property": "Mössbauer parameters", "of": {"nucleus": "237Np"}, "method": {"name": "r²SCAN", "program": "dft", "known_error": "In our tests its isomer shifts missed 6 measured ones by 6 mm/s on average, of a range of 92."}, "notes": ["The parameters are for atoms at rest. They are calculated with harder PAW data than usual. Velocities are for the γ ray of 59.54 keV. They are calculated without the U, on the structure and in the magnetic order that r²SCAN+U gave. The coupling is eQVzz, for the ground level's tabulated quadrupole moment Q of +3886 mb (Stone, IAEA, INDC(NDS)-0833, 2021).", "The isomer shift is against NpAl₂, from the density at the nucleus by a straight line that is fitted to the measured shifts of 6 sites. So few sites, of which only one is in a metal, make the known error itself unsure. The one of Np(VI) was missed by 16 mm/s when it was left out of the fit. We haven't compared this nucleus's calculated couplings with measured ones.", "Spin–orbit coupling is left out, which can move the gradients at and beside Np. In our tests it moved some heavy elements' by next to nothing, and Bi's in Bi₂Se₃ by over half.", "The gradients are those of the magnetic state, whose order, uneven filling of the orbitals or slight distortion can give a site a gradient or an asymmetry that the structure's symmetry forbids.", "The remaining notes are on the crystal's structure and ground state.", "The ground state's moments on neptunium are the spins alone, without the orbital moments that spin–orbit coupling brings. The real moments on neptunium, and their order, may be quite different, or they may vanish.", "With spin–orbit coupling a gap in r²SCAN+U is usually too narrow, so it needn't be nearer the real one than the gap without.", "r²SCAN+U can choose the wrong magnetic order, or give one to a crystal that really has none."], "caution": "The crystal's structure or ground state is in some doubt; see the notes after the results.", "values": {"sites": {"Np": {"isomer_shift_mm_per_s": -39, "quadrupole_coupling_mm_per_s": null}}}, "structure": {"cell": {"a": 5.612, "c": 15.523}, "sites": [["Li", "3a", 0, 0, 0], ["Li", "9b", 0.003, 0.3867, 0.4732], ["Li", "9b", 0.0134, 0.7259, 0.567], ["Np", "3a", 0, 0, 0.3551], ["O", "9b", 0.0432, 0.6773, 0.1081], ["O", "9b", 0.046, 0.3429, 0.9355]], "relaxed_in": "r²SCAN+U (U = 1 eV on Np)", "starting_structure": "a calculated one from the Alexandria database"}, "ground_state": {"method": "r²SCAN+U", "program": "dft", "energy_above_hull_meV_per_atom": 37, "magnetic_order": "ferromagnetic", "kind_of_order_is_decided_in_this_method": false}, "notes_on_the_results": {"notes": ["At Np the calculation gives a quadrupole coupling eQVzz of −54.95 mm/s, from Vzz = −28.1 along c and η = 0, with Vzz in 10²¹ V/m².", "No quadrupole coupling is given as a value, since the f shell may be partly filled, and this calculation can't be relied on for which of its orbitals are filled.", "No hyperfine field is given, since at Np it usually comes mostly from the 5f electrons' orbital moment, which needs spin–orbit coupling.", "The remaining notes are on the crystal's structure and ground state.", "The magnetic order is undecided, since the lowest states are too close to rank with confidence.", "The gap depends on the order: in r²SCAN+U and on the same k-points, another state, with opposed spins and no net moment, has a gap that is 0.06 eV wider.", "The electrons with a U may settle in several states, and this is the lowest that a search found in this cell."]}, "run_times": {"this_property": ["r²SCAN single point (14 atoms, 4×4×4 k-mesh, spin-polarised): 31 s on 4 vCPUs (Intel Xeon).", "r²SCAN single point (14 atoms, 320 k-points, spin-polarised): 13 s on 16 vCPUs (Intel Xeon).", "r²SCAN single point with electric field gradients (14 atoms, 320 k-points, spin-polarised, 800 eV cutoff): 39 s on 16 vCPUs (Intel Xeon).", "Together these used 16 vCPU-minutes."]}}